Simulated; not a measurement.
{"formula": "Rb2VAs2", "space_group": "Ibam", "property": "refractive index and optical absorption", "method": {"name": "r²SCAN+rVV10 by independent particles, moved to HSE06's gap, without excitons, local fields, phonons or spin–orbit coupling", "program": "dft", "known_error": "We have no test on magnets, and in our tests on 54 other crystals with direct gaps over 1.2 eV, it missed the refractive index measured below the gap by 3% on average."}, "notes": ["HSE06 can open a false gap in a magnetic chalcogenide, pnictide or intermetallic compound of V, Cr, Fe, Co or Ni that is really a metal, or make a real gap far too wide: in one of our tests three times the measured one.", "The onsets share the error of HSE06's gap. In our tests on 44 magnetic insulators of 3d metals, HSE06 missed the measured gap, mostly an edge of absorption, by 0.7 eV on average, and was usually too wide.", "The remaining notes are on the crystal's structure and ground state.", "r²SCAN+rVV10 can choose the wrong magnetic order, or give one to a crystal that really has none."], "caution": "Some of these results are doubtful; see the notes after them.", "structure": {"cell": {"a": 7.415, "b": 13.797, "c": 6.254}, "sites": [["Rb", "8j", 0.1514, 0.3478, 0], ["V", "4a", 0, 0, 0.25], ["As", "8j", 0.1747, 0.0947, 0]], "relaxed_in": "r²SCAN+rVV10", "starting_structure": "a calculated one from the Open Quantum Materials Database"}, "values": {"refractive_index_at_long_wavelengths": 3.21, "electronic_permittivity": 10.3, "refractive_index_at_589_nm": 2.98, "refractive_index_at_589_nm_by_polarisation": {"along a": 2.57, "along b": 2.51, "along c": 3.72}, "birefringence_at_long_wavelengths": 2.168, "birefringence_at_589_nm": 1.213, "abbe_number": null, "onset_of_direct_absorption_at_1_per_μm_eV": 0.82, "onset_above_band_gap_eV": 0.0, "onset_of_direct_absorption_at_10_per_μm_eV": 0.82, "direct_absorption_at_589_nm_per_μm": 3.1, "efficiency_of_an_ideal_solar_cell_0.5_μm_thick_by_direct_absorption_percent": 24.0}, "ground_state": {"method": "r²SCAN+rVV10", "program": "dft", "energy_above_hull_meV_per_atom": 0, "magnetic_order": "antiferromagnetic"}, "notes_on_the_results": {"notes": ["Every transition is moved up by 0.61 eV, which makes the least direct gap 0.82 eV, as in HSE06. That is also its band gap.", "The transition across r²SCAN+rVV10's least direct gap is allowed: its Kane energy 2|p|²/m is 1.14 eV, as a mean over polarisations (0.00 along a, 0.00 along b and 3.4 along c).", "Some polarisation reaches 1 per μm at 0.82 eV, and at 1.89 eV all of them do, a spread of 1.07 eV. By axis, it is first reached at 1.87 eV along a, 1.11 eV along b and 0.82 eV along c. In between, the strongest absorption falls back to 2.0 per μm, at 1.78 eV.", "Up to 8 eV, the mean ε₂, smoothed by 0.1 eV, has 5 peaks, of which the lowest in energy and the most prominent are 17 at 0.9 eV, 6.6 at 2.8 eV, 8.6 at 3.8 eV and 6.2 at 4.9 eV.", "Light of 589 nm lies above the direct gap, so the index there is the real part of a complex one, which we haven't tested and which can change fast with the wavelength. The mean index rises by 0.2875 from 656 to 486 nm, for an Abbe number of 7.0, which doesn't count, since the crystal absorbs at or near those wavelengths.", "Sunlight (AM1.5G) offers 53.5 mA/cm² above the band gap of 0.82 eV, of which a film 500 nm thick on a mirror, with no reflection at its front, absorbs 49.1. With only the radiative loss of a perfect absorber with that gap, a film's efficiency would be 24.0%. That is as uncertain as the absorption near the edge.", "The shift exceeds the gap that it corrects, so the strength of the absorption near the edge is uncertain. Where that absorption is strong, the index is uncertain too, even at long wavelengths. In a magnet one shift for all transitions is crude, and those within an ion's own shell, which colour many such crystals, are missing.", "The order of its spins splits polarisations that the given structure makes alike, so the spread of the onsets is unsure, and the birefringence may owe something to that order.", "The remaining notes are on the crystal's structure and ground state.", "Calculated moments can open a gap as narrow as this crystal's in one that is really a metal, as r²SCAN's do in TaSe₂, though a real gap may also be wider."]}, "run_times": {"this_property": ["HSE06 single point with band energies, 2 runs (20 atoms, 15 k-points, spin-polarised): 68 s (bands at 5 k-points) and 2.0 min (bands at 6 k-points) on 16 vCPUs (Intel Xeon).", "HSE06 single point (20 atoms, 15 k-points, spin-polarised): 87 s on 16 vCPUs (Intel Xeon).", "r²SCAN+rVV10 single point with independent-particle optics (20 atoms, 64 k-points, 253 bands, k·p interpolation between the k-points, spin-polarised): 4.2 min on 16 vCPUs (Intel Xeon).", "r²SCAN+rVV10 single point with independent-particle optics (20 atoms, 64 k-points, 1 k-point for the optics, 47 empty bands, spin-polarised): 2.3 min on 16 vCPUs (AMD EPYC).", "Together these used 3.0 vCPU-hours."]}}